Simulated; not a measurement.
{"formula": "LiYAsH", "space_group": "P4/nmm", "property": "relaxed structure and formation energy", "method": {"name": "r²SCAN", "program": "dft", "known_error": "On compounds other than oxides and halides in our tests, it missed measured formation enthalpies by 0.06 eV per atom and volumes by 1.6% on average. Its competing phases and elements may have used any of our builds. Put on one zero, their energies agreed within 0.13 meV per atom in nine of ten, but about one magnetic run in fifty ended in another state."}, "notes": ["A learned potential took the relaxation's first steps, and DFT finished it. No distortion of lower symmetry was looked for, except any that an order of spins or orbitals brings, so the crystal may be unstable against one.", "The hull is built from a list of measured and predicted phases of these elements, in the same method. Most of those were relaxed by a learned potential and then loosely by DFT, which in a few left the potential's cell as it was.", "In our tests the cohesive energies of 22 transition metals missed by 0.4 eV per atom on average, and a compound carries its elements' errors in proportion.", "The formation energy leaves out zero-point energy, which matters with so much hydrogen.", "The formation energy is relative to bcc Li, hcp Y (ferromagnetic in r²SCAN, unlike the real metal; the moments lower that metal by about 40 meV per Y atom), black As (not its usual form) and H₂ molecules.", "Our list of phases has no other structure of this formula, so none was compared."], "structure": {"origin_choice": 2, "cell": {"a": 3.857, "c": 8.337}, "sites": [["Li", "2a", 0.75, 0.25, 0], ["Y", "2c", 0.25, 0.25, 0.3469], ["As", "2c", 0.25, 0.25, 0.7954], ["H", "2b", 0.75, 0.25, 0.5]], "relaxed_in": "r²SCAN", "before_relaxation": {"source": "a calculated one, made by putting other elements into a structure from the Materials Project or the Crystallography Open Database and relaxing it with the learned potential PET-OMat", "space_group": "P4/nmm", "origin_choice": 2, "cell": {"a": 3.894, "c": 8.157}, "sites": [["Li", "2a", 0.75, 0.25, 0], ["Y", "2c", 0.25, 0.25, 0.3509], ["As", "2c", 0.25, 0.25, 0.7915], ["H", "2b", 0.75, 0.25, 0.5]]}}, "values": {"formation_energy_eV_per_atom": -1.107, "energy_above_hull_meV_per_atom": 35, "cohesive_energy_eV_per_atom": 3.83, "band_gap_eV": 0.95, "gap_is_direct": false, "least_direct_gap_eV": 0.99, "density_g_per_cm3": 4.6, "volume_Å3_per_atom": 15.5, "magnetic_order": "none", "dimensions_of_bonding": 3, "is_polar": false, "nearest_neighbours_Å": {"Y–H": 2.31, "Li–As": 2.57}, "neighbours": {"Li": "4 As at 2.57 Å [LiAs₄ tetrahedron, angles 97 to 116°]", "Y": "4 H at 2.31 Å and 4 As at 2.97 Å [1 more As at 3.74 Å]", "As": "4 Li at 2.57 Å and 4 Y at 2.97 Å", "H": "4 Y at 2.31 Å"}, "shortest_distances_of_other_pairs_Å": {"Li–Li": 2.73, "Li–Y": 3.48, "Y–Y": 3.74}, "lowest_mixture_of_other_formulas": [{"formula": "YAs", "space_group": "Fm-3m", "share_of_atoms": 0.5, "formation_energy_eV_per_atom": -1.816, "structure_is_from": "the Materials Project"}, {"formula": "LiH", "space_group": "Fm-3m", "share_of_atoms": 0.5, "formation_energy_eV_per_atom": -0.468, "structure_is_from": "the Materials Project"}], "energy_above_that_mixture_meV_per_atom": 35}, "notes_on_the_results": {"notes": ["Through its 4 As, Li shares edges with 4 Li and 4 Y, and corners with 4 Li (Li–As–Li 97°) and 8 Y. Through its 4 As and 4 H, Y shares faces with 4 Y, edges with 4 Li and 4 Y, and corners with 8 Li and 4 Y.", "No moments survive from a start with parallel spins.", "The band gap is indirect, from Z to Γ. The least direct gap lies at Z.", "At its size, the gap in r²SCAN is typically 20 to 40% too narrow, by our tests, and can be under half the real one."]}, "run_times": {"relaxation_and_ground_state": ["The learned potential PET-MAD, first guess at the structure, which DFT may not use (8 atoms): 16 s on 4 vCPUs (AMD EPYC).", "r²SCAN single point, 3 runs (8 atoms): from 3 s (64 k-points, spin-polarised) to 4 s (512 k-points) on 4 vCPUs (AMD EPYC), summing to 10 s.", "r²SCAN relaxation (8 atoms, 144 k-points, 7 steps): 13 s on 4 vCPUs (Intel Xeon).", "r²SCAN single point with band energies, 2 runs (8 atoms, 192 k-points): 5 s (bands at 122 k-points) and 7 s (bands at 6 k-points) on 4 vCPUs.", "Together these used 3.4 vCPU-minutes."]}}